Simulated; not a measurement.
{"material": "amorphous Si₂N₂O", "defect": "Fe in place of Si", "method": "These results are calculated by density functional theory, in the hybrid HSE06 unless a key names another functional. The film is modelled by 6 periodic cells, with no surface, which were chosen from 32 for a low energy, a wide gap and few dangling bonds. First the learned potential PET-MAD-S 1.6 quenched 1 from the melt at about 60 K/ps, with springs to keep hot anions from pairing; learned NEP potentials quenched 5 from the melt at about 4 K/ps and a chosen density, with springs against gas molecules, and the learned PET-MAD-S 1.6 annealed those. r²SCAN then aged each by keeping whichever of over 100 local disturbances lowered it, and r²SCAN+rVV10 relaxed it to zero stress. Plain r²SCAN then relaxed its atoms once more. Each site is a random Si atom of a cell. The film only relaxes about the defect, and isn't melted or annealed with it, so an impurity that was there during growth may be bonded otherwise. Our plane-wave PAW DFT code relaxed each charge at fixed volume and spin, first in r²SCAN (500 eV) from distorted starts and from the neighbouring charges' structures, and then in HSE06 (450 eV) from the best of those, at the k-point (¼, ¼, ¼), with Γ too for the band edges. Spin–orbit coupling and zero-point motion are left out. Charged cells have Kumagai and Oba's correction, and vertical levels that of Gake et al., both in our own code, with the film's dielectric constants from perturbation theory in r²SCAN, at Γ in one to three of its cells.", "known_error": "In our tests, mostly on vacancies, H and main-group guests in oxides and nitrides, a site's thermodynamic level in HSE06 moved by 0.05 eV in VASP at the same structures (root mean square), by 0.2 in a cell four times as large, and by 0.2 with 60% more starts, which moved a mean of six sites by 0.1. Most hardly moved, and a few by 1 eV or more. Those starts moved HSE06's vertical levels by 0.4 eV, and formation energies in both HSE06 and r²SCAN by 0.2, apart from two sites in Si₃N₄. Where we compared them, HSE06's gaps of such cells lay from about 1.5 eV under measured ones (SiO₂ and AlN) to about 1 over (Nb₂O₅), so whether a level near an edge is in a real film's gap isn't settled.", "check_against_measurements": "We found no measured level of an identified defect in an amorphous nitride. In HSE06, eleven vertical levels in amorphous oxides were 0.9 eV from measured absorption, photoemission and detrapping energies (root mean square), which misses our bar of 0.6, though an absorption also has the attraction that these leave out. The error in a change was 1.2 eV, against 2.1 for predicting none. HSE06's thermodynamic levels in two silicate glasses failed against redox potentials in melts: under 80% of pairs were in order, and changes were worse than predicting none. A melt compensates each charge and these cells don't, and the errors follow the defect's charge, by about 1 eV for each unit.", "definitions": "A level is the Fermi level at which two relaxed charges are equal in energy, whatever barrier lies between them. A vertical level keeps the atoms of its first charge, and has no attraction between electron and hole. Each method's edges are its own highest filled and lowest empty levels of the same cell with nothing added. They can be tail states, and they and the film's own traps can lie on the miscoordinated atoms that a fast quench leaves. U is the level at which a charge gains an electron less that at which it loses one. It is given only at sites where every carrier is on or beside the defect, and the spin on the Fe changes in both steps with no bond between anions made or broken, so its mean needn't be the difference of the mean levels. A carrier counts as spread if under about half of it lies in a sphere of 15 atoms' volume. So small a cell can't hold a shallow, hydrogen-like state. A state with no unpaired electron is spin-restricted. Each method has its own state of each charge, which is the lowest that it found, except that one with a spread carrier has to be 0.7 eV lower to count, and one with a carrier trapped elsewhere 0.5 eV. Charges that weren't tried can be lower, as the film itself can trap further carriers. A bond is any contact within 0.45 Å of the covalent radii's sum that no third atom bridges at over 80°. Formation energies have the Fermi level at the method's own valence edge, and exchange atoms with bcc Fe and Si. They leave out what the glass itself gained, where undoing the defect shows a gain. If the Fe held all the change, its formal valence would be the charge plus 4. An atom's spin or share is that in its Voronoi cell.", "charges_tried": ["+1", "0", "−1", "−2"], "charges_left_out_as_too_large_for_the_cell": ["−3"], "site": "2 of 6", "place_angstrom": [9.17, 3.78, 7.54], "bonds_of_the_Si_that_was_there_in_r2scan": "O at 1.65, N at 1.66, N at 1.70, N at 1.73 Å", "the_host_cells_atoms_by_number_of_bonds_in_r2scan": {"N": {"3": 44}, "O": {"2": 21, "3": 1}, "Si": {"4": 43, "5": 1}}, "structure_before_relaxing_made_from_the_r2scan_host": {"lattice_angstrom": [[11.263, -0.016, 0.034], [-0.017, 10.903, 0.056], [0.034, 0.056, 10.665]], "positions_angstrom": {"N1": [6.02, 0.72, 3.54], "N2": [8.65, 7.94, 7.77], "N3": [4.71, 7.51, 4.01], "N4": [7.74, 3.04, 8.18], "N5": [6.32, 3.41, 5.76], "N6": [2.37, 7.29, 5.45], "N7": [6.5, 10.7, 0.97], "N8": [9.62, 5.68, 1.91], "N9": [10.69, 3.6, 8.2], "N10": [6.73, 6.62, 5.93], "N11": [1.25, 10.53, 1.09], "N12": [2.36, 8.03, 0.31], "N13": [1.79, 3.39, 8.07], "N14": [4.74, 6.95, 9.86], "N15": [2.64, 7.97, 8.29], "N16": [6.69, 5.69, 8.48], "N17": [4.61, 8.49, 6.54], "N18": [7.08, 6.24, 0.83], "N19": [3.99, 10.61, 2.2], "N20": [11.16, 1.14, 9.6], "N21": [6.16, 3.87, 10.51], "N22": [10.05, 3.63, 3.53], "N23": [0.13, 8.1, 6.72], "N24": [7.45, 0.67, 6.04], "N25": [9.88, 1.01, 4.5], "N26": [3.45, 3.3, 0.99], "N27": [0.91, 2.76, 0.24], "N28": [10.05, 10.53, 7.37], "N29": [9.3, 9.41, 5.38], "N30": [0.41, 9.38, 9.29], "N31": [7.08, 8.58, 10.02], "N32": [9.05, 10.04, 9.87], "N33": [0.37, 3.45, 5.36], "N34": [3.88, 5.75, 7.33], "N35": [4.93, 4.99, 4.56], "N36": [2.87, 6.47, 2.73], "N37": [0.07, 6.18, 4.13], "N38": [4.34, 9.75, 10.13], "N39": [4.14, 2.52, 3.79], "N40": [4.3, 4.11, 8.98], "N41": [4.5, 10.82, 5.25], "N42": [9.05, 2.83, 6.14], "N43": [6.81, 9.15, 4.66], "N44": [0.33, 7.7, 1.61], "O45": [0.87, 5.58, 6.73], "O46": [2.13, 9.99, 6.81], "O47": [8.67, 4.71, 10.08], "O48": [5.34, 8.25, 1.4], "O49": [2.15, 9.01, 3.32], "O50": [10.62, 1.09, 1.84], "O51": [9.45, 7.24, 10.31], "O52": [1.65, 5.37, 0.57], "O53": [4.24, 11.06, 7.78], "O54": [6.55, 0.19, 8.98], "O55": [9.15, 7.69, 3.39], "O56": [7.66, 3.94, 2.01], "O57": [3.64, 3.22, 6.32], "O58": [5.13, 4.85, 2.14], "O59": [8.9, 5.35, 7.1], "O60": [8.79, 10.11, 2.89], "O61": [8.21, 1.54, 2.19], "O62": [2.38, 0.68, 3.57], "O63": [4.5, 1.57, 9.88], "O64": [5.68, 2.27, 1.63], "O65": [7.86, 5.13, 4.17], "O66": [1.39, 3.97, 2.74], "Si67": [4.98, 9.83, 1.1], "Si68": [5.76, 7.96, 5.31], "Si69": [3.78, 10.08, 6.59], "Si70": [7.27, 4.25, 9.29], "Si71": [7.35, 10.28, 10.2], "Si72": [10.47, 6.95, 2.75], "Si73": [2.31, 10.43, 2.49], "Si74": [4.16, 0.69, 3.67], "Si75": [7.44, 2.35, 6.53], "Si76": [3.55, 8.22, 9.74], "Si77": [7.74, 6.49, 7.34], "Si78": [1.84, 6.79, 1.35], "Si79": [8.65, 8.37, 9.45], "Si80": [8.77, 5.95, 0.44], "Si81": [2.97, 7.76, 3.92], "Si82": [6.52, 4.7, 1.21], "Si83": [4.6, 3.12, 10.29], "Si84": [6.26, 10.78, 5.0], "Si85": [4.7, 3.4, 5.12], "Si86": [1.82, 3.86, 1.15], "Si87": [3.39, 7.29, 6.86], "Si88": [8.44, 8.99, 4.02], "Si89": [8.8, 4.58, 2.96], "Si90": [10.44, 10.63, 9.03], "Si91": [3.3, 4.08, 7.65], "Si92": [0.54, 2.77, 9.19], "Si93": [6.69, 1.04, 2.08], "Si94": [9.17, 0.13, 5.87], "Si95": [4.92, 0.19, 9.16], "Si96": [4.42, 5.98, 3.3], "Si97": [4.96, 5.7, 8.7], "Si98": [6.57, 5.06, 5.15], "Si99": [0.39, 1.11, 0.57], "Si100": [9.43, 0.71, 2.86], "Si101": [6.05, 7.44, 0.16], "Si102": [0.29, 4.42, 3.88], "Si103": [0.62, 4.0, 6.96], "Si104": [0.92, 8.96, 0.34], "Si105": [0.73, 6.83, 5.68], "Si106": [1.29, 8.92, 7.8], "Si107": [9.85, 8.82, 6.84], "Si108": [4.48, 3.11, 2.29], "Si109": [10.15, 2.64, 4.91], "Fe110": [9.17, 3.78, 7.54]}}, "gap_in_hse06_ev": 4.63, "gap_in_r2scan_ev": 3.67, "levels": [{"charges": "+1/0", "above_valence_edge_in_hse06_ev": -0.17, "below_conduction_edge_in_hse06_ev": 4.79, "above_valence_edge_in_r2scan_ev": -0.12, "notes_on_hse06": ["Here it lies below the valence edge, so charge +1 is at best metastable."]}, {"charges": "0/−1", "above_valence_edge_in_hse06_ev": 1.14, "below_conduction_edge_in_hse06_ev": 3.49, "above_valence_edge_in_r2scan_ev": 1.01}, {"charges": "−1/−2", "above_valence_edge_in_hse06_ev": 3.07, "below_conduction_edge_in_hse06_ev": 1.55, "above_valence_edge_in_r2scan_ev": 2.58}], "vertical_levels": [{"from_charge": "+1", "to_charge": "0", "above_valence_edge_in_hse06_ev": 0.77, "below_conduction_edge_in_hse06_ev": 3.86}, {"from_charge": "0", "to_charge": "−1", "above_valence_edge_in_hse06_ev": 2.14, "below_conduction_edge_in_hse06_ev": 2.49}, {"from_charge": "−1", "to_charge": "0", "above_valence_edge_in_hse06_ev": 0.33, "below_conduction_edge_in_hse06_ev": 4.3}, {"from_charge": "−1", "to_charge": "−2", "above_valence_edge_in_hse06_ev": 4.04, "below_conduction_edge_in_hse06_ev": 0.58}, {"from_charge": "−2", "to_charge": "−1", "above_valence_edge_in_hse06_ev": 2.12, "below_conduction_edge_in_hse06_ev": 2.51}], "u_by_charge_in_hse06_ev": {"0": 1.3, "−1": 1.94}, "states_in_hse06": [{"charge": "+1", "unpaired_electrons": 3, "carriers": "on or beside the defect", "formation_energy_in_r2scan_ev": 4.91, "correction_included_in_hse06_ev": 0.33, "bonds_of_the_added_Fe": "N at 1.72, O at 1.77, N at 1.79, N at 1.80 Å", "atoms_with_most_spin": [{"atom": "Fe110", "spin": 2.95}, {"atom": "O59", "spin": 0.14, "from_the_added_atom_angstrom": 1.8, "bonds": "Si at 1.64, Fe at 1.77 Å"}], "other_minima": [{"uncorrected_energy_over_this_in_hse06_ev": -0.45, "unpaired_electrons": 5, "carriers": "some trapped elsewhere in the film"}, {"uncorrected_energy_over_this_in_hse06_ev": -0.45, "unpaired_electrons": 3, "carriers": "some trapped elsewhere in the film"}, {"uncorrected_energy_over_this_in_hse06_ev": -0.16, "unpaired_electrons": 1, "carriers": "some trapped elsewhere in the film"}, {"uncorrected_energy_over_this_in_hse06_ev": 0.01, "unpaired_electrons": 1}], "unpaired_electrons_tried_in_either_method": [1, 3, 5], "starts": {"HSE06": 9, "r²SCAN": 18}, "largest_force_ev_per_angstrom": 0.013, "relaxed_positions_of_atoms_that_moved_over_0.15_angstrom": {"N9": [10.78, 3.47, 8.23], "N42": [9.1, 2.71, 6.26], "O59": [8.79, 5.43, 6.93], "Si92": [0.66, 2.65, 9.22]}}, {"charge": "0", "unpaired_electrons": 4, "carriers": "on or beside the defect", "lowest_of_the_charges_tried_at_fermi_levels": "below 1.14 eV", "formation_energy_in_r2scan_ev": 4.79, "bonds_of_the_added_Fe": "N at 1.74, N at 1.83, O at 1.87, N at 1.88, O at 2.41 Å", "atoms_with_most_spin": [{"atom": "Fe110", "spin": 3.44}, {"atom": "O59", "spin": 0.19, "from_the_added_atom_angstrom": 1.9, "bonds": "Si at 1.61, Fe at 1.87 Å"}, {"atom": "N4", "spin": 0.14, "from_the_added_atom_angstrom": 1.9, "bonds": "Si at 1.69, Si at 1.75, Fe at 1.88 Å"}, {"atom": "N9", "spin": 0.12, "from_the_added_atom_angstrom": 1.7, "bonds": "Si at 1.72, Si at 1.73, Fe at 1.74 Å"}], "other_minima": [{"uncorrected_energy_over_this_in_hse06_ev": 0.28, "unpaired_electrons": 2}, {"uncorrected_energy_over_this_in_hse06_ev": 0.57, "unpaired_electrons": 0}], "unpaired_electrons_tried_in_either_method": [0, 2, 4], "starts": {"HSE06": 3, "r²SCAN": 20}, "largest_force_ev_per_angstrom": 0.011, "relaxed_positions_of_atoms_that_moved_over_0.15_angstrom": {"N4": [7.49, 2.99, 8.18], "N9": [10.84, 3.62, 8.26], "N22": [9.96, 3.69, 3.66], "N42": [9.13, 2.59, 6.39], "O57": [3.79, 3.17, 6.36], "O59": [8.82, 5.38, 6.95], "O65": [7.78, 5.26, 4.05], "Fe110": [9.16, 3.75, 7.8]}}, {"charge": "−1", "unpaired_electrons": 5, "carriers": "on or beside the defect", "lowest_of_the_charges_tried_at_fermi_levels": "above 1.14 eV and below 3.07 eV", "formation_energy_in_r2scan_ev": 5.8, "correction_included_in_hse06_ev": 0.19, "bonds_of_the_added_Fe": "N at 1.80, O at 1.87, N at 1.95, N at 1.95 Å", "atoms_with_most_spin": [{"atom": "Fe110", "spin": 4.06}, {"atom": "N4", "spin": 0.2, "from_the_added_atom_angstrom": 2.0, "bonds": "Si at 1.67, Si at 1.74, Fe at 1.95 Å"}, {"atom": "N9", "spin": 0.2, "from_the_added_atom_angstrom": 1.8, "bonds": "Si at 1.69, Si at 1.72, Fe at 1.80 Å"}, {"atom": "O59", "spin": 0.16, "from_the_added_atom_angstrom": 1.9, "bonds": "Si at 1.61, Fe at 1.87 Å"}], "other_minima": [{"uncorrected_energy_over_this_in_hse06_ev": 0.44, "unpaired_electrons": 3}], "unpaired_electrons_tried_in_either_method": [1, 3, 5], "starts": {"HSE06": 2, "r²SCAN": 16}, "largest_force_ev_per_angstrom": 0.024, "relaxed_positions_of_atoms_that_moved_over_0.15_angstrom": {"N4": [7.5, 2.97, 8.2], "N5": [6.46, 3.43, 5.65], "N9": [10.85, 3.67, 8.37], "N13": [1.9, 3.3, 8.01], "N22": [9.96, 3.69, 3.65], "N42": [9.14, 2.4, 6.31], "O57": [3.83, 3.16, 6.35], "O59": [8.79, 5.4, 6.82], "O65": [7.79, 5.3, 4.06], "Si94": [9.16, 0.3, 5.91]}}, {"charge": "−2", "unpaired_electrons": 4, "carriers": "on or beside the defect", "lowest_of_the_charges_tried_at_fermi_levels": "above 3.07 eV", "formation_energy_in_r2scan_ev": 8.38, "correction_included_in_hse06_ev": 0.91, "bonds_of_the_added_Fe": "N at 1.85, O at 1.89, N at 2.08, N at 2.08 Å", "atoms_with_most_spin": [{"atom": "Fe110", "spin": 3.56}, {"atom": "O59", "spin": 0.11, "from_the_added_atom_angstrom": 1.9, "bonds": "Si at 1.61, Fe at 1.89 Å"}], "unpaired_electrons_tried_in_either_method": [0, 2, 4], "starts": {"HSE06": 1, "r²SCAN": 14}, "largest_force_ev_per_angstrom": 0.034, "relaxed_positions_of_atoms_that_moved_over_0.15_angstrom": {"N4": [7.41, 2.9, 8.2], "N5": [6.52, 3.43, 5.62], "N9": [10.84, 3.67, 8.38], "N13": [1.9, 3.29, 7.99], "N22": [9.93, 3.71, 3.69], "N42": [9.17, 2.28, 6.33], "O57": [3.89, 3.17, 6.37], "O59": [8.69, 5.43, 6.64], "O65": [7.76, 5.39, 4.02], "Si85": [4.86, 3.4, 5.11], "Si94": [9.16, 0.36, 5.92]}}]}